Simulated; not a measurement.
{"formula": "Ca2MnO3(PO4)", "space_group": "Cm", "property": "magnetic ground state among collinear orders", "method": {"name": "r²SCAN+U (U = 1.7 eV on Mn)", "program": "dft", "known_error": "On oxides and halides with a U in our tests, it told rightly whether a magnet has a net moment or is an antiferromagnet in 158 of 184, missed measured ordered moments by 0.3 μB on average, and gave an order to 10 of 11 that really have none. Its competing phases and elements may have used any of our builds. Put on one zero, their energies agreed within 0.13 meV per atom in nine of ten, but about one magnetic run in fifty ended in another state."}, "notes": ["The moments are spins alone, and a site's is that within a sphere whose radius is about 0.4 of its atom's shortest bond.", "A label such as O1 counts that element's sites, in the structure's order.", "In our tests on oxides, the gap in r²SCAN with a U missed measured ones by 0.5 eV on average, and was about as often too wide as too narrow."], "caution": "Some of these results are doubtful; see the notes after them.", "structure": {"cell": {"a": 6.995, "b": 9.161, "c": 4.756, "beta": 100.64}, "sites": [["Ca", "4b", 0, 0.1949, 0], ["Mn", "2a", 0.287, 0, 0.5837], ["P", "2a", 0.7269, 0, 0.4155], ["O", "2a", 0.1526, 0, 0.2586], ["O", "2a", 0.534, 0, 0.5433], ["O", "2a", 0.8879, 0, 0.6814], ["O", "4b", 0.2318, 0.3622, 0.2339], ["O", "4b", 0.2647, 0.1526, 0.7644]], "relaxed_in": "r²SCAN+U (U = 1.7 eV on Mn)", "starting_structure": "a calculated one from the Open Quantum Materials Database"}, "values": {"magnetic_order": "antiferromagnetic", "kind_of_order_is_decided_in_this_method": true, "net_moment_μB_per_formula_unit": 0.0, "site_moments_μB": {"Mn": [1.49, -1.49], "O1": [0.05, -0.05], "O2": [0.03, -0.03]}, "list_of_orders": [{"order": "the ground state's order (spins opposed in all of the Mn–Mn pairs at 4.76 Å and all at 5.76 Å)", "energy_meV_per_magnetic_atom": -0.8}, {"order": "spins opposed in all of the Mn–Mn pairs at 4.76 Å and half at 5.76 Å", "energy_meV_per_magnetic_atom": -0.7}, {"order": "spins opposed in all of the Mn–Mn pairs at 4.76 Å and none at 5.76 Å", "energy_meV_per_magnetic_atom": -0.6}, {"order": "parallel spins", "energy_meV_per_magnetic_atom": 0}]}, "ground_state": {"method": "r²SCAN+U", "program": "dft", "energy_above_hull_meV_per_atom": 141}, "notes_on_the_results": {"notes": ["By their coarse meshes of k-points, the list's energies can be several meV off.", "Spins are opposed in all of the Mn–Mn pairs at 4.76 Å and in all at 5.76 Å.", "This is the lowest state found from seven collinear starts. The list's distances and energies, per Mn, are from rougher runs with fewer k-points, on the structure relaxed from parallel spins. With the full k-points, and relaxed only where that promised a gain, this state lies 0.8 meV per Mn below parallel spins. Relaxing this order promised next to no gain, so its structure is the one to which the parallel start relaxed. The list leaves out further states, from +0.2 up.", "The electrons with a U may settle in several states, and this is the lowest that a search found in this cell."]}}